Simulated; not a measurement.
{"formula": "Hf3Ti2In3", "space_group": "P6_3/mcm", "property": "electric field gradients and quadrupole couplings", "method": {"name": "r²SCAN", "program": "dft", "known_error": "In our tests on 74 crystals, none a known magnet or with a U, 83 quadrupole couplings lay typically 10% from the measured ones, but small ones can be far off, and in four salts with nearly degenerate d orbitals Fe's Mössbauer splittings were mostly 1.6 to 3 times too large."}, "notes": ["The gradients are for atoms at rest. Vzz is the tensor's principal value of largest size. A coupling is the size of eQVzz/h, for the isotope's tabulated quadrupole moment Q (Stone, IAEA, INDC(NDS)-0833, 2021).", "Spin–orbit coupling is left out, which can move the gradients at and beside Hf and In. In our tests it moved some heavy elements' by next to nothing, and Bi's in Bi₂Se₃ by over half.", "The remaining notes are on the crystal's structure and ground state.", "r²SCAN can give a metal moments that are too large, or that the real one lacks, and can choose the wrong order."], "caution": "Some of these results are doubtful; see the notes after them.", "values": {"sites": {"Hf": {"Vzz_1e21_V_per_m2": -8.78, "asymmetry": 0.74, "isotope": "177Hf", "quadrupole_coupling_size_MHz": 715, "highest_NQR_line_MHz": 144}, "Ti": {"Vzz_1e21_V_per_m2": -3.01, "asymmetry": 0.02, "isotope": "49Ti", "quadrupole_coupling_size_MHz": 18.0, "highest_NQR_line_MHz": 3.85}, "In": {"Vzz_1e21_V_per_m2": 10.6, "asymmetry": 0.2, "Vzz_axis": "along c", "isotope": "115In", "quadrupole_coupling_size_MHz": 198, "highest_NQR_line_MHz": 33.0}}}, "structure": {"cell": {"a": 8.27, "c": 5.609}, "sites": [["Hf", "6g", 0.2316, 0, 0.25], ["Ti", "4d", "1/3", "2/3", 0], ["In", "6g", 0.5966, 0, 0.25]], "relaxed_in": "r²SCAN", "starting_structure": "a guess, made by putting other elements into another crystal's structure, and relaxing or resizing it with learned potentials"}, "ground_state": {"method": "r²SCAN", "program": "dft", "energy_above_hull_meV_per_atom": 0, "magnetic_order": "antiferromagnetic", "kind_of_order_is_decided_in_this_method": false}, "notes_on_the_results": {"notes": ["By Löwdin's projections, In's p orbital along the axis of Vzz holds 0.83 electrons, and the two across it 0.96 each on average. These counts move charge from anions to cations, so they compare only between sites with like neighbours, and to about 0.03 electron. In our tests an imbalance of under 0.2 electron followed the gradient poorly.", "At Hf and Ti, a coarser mesh of k-points may change the gradient by up to a quarter, or by 0.04 × 10²¹ V/m² where it is small.", "The gradients are those of the magnetic state, whose order, uneven filling of the orbitals or slight distortion can give a site a gradient or an asymmetry that the structure's symmetry forbids. Where it makes a site's atoms differ, the largest is given. Vzz runs from +10.3 to +10.6 at In and from −8.78 to −7.73 at Hf. An NQR line leaves out the hyperfine field of that order, which would split it.", "The remaining notes are on the crystal's structure and ground state.", "The magnetic order is undecided, since the lowest states are too close to rank with confidence."]}, "run_times": {"this_property": ["r²SCAN single point with electric field gradients, 2 runs (32 atoms, spin-polarised): 2.9 min (80 k-points) and 3.6 min (168 k-points) on 16 vCPUs (Intel Xeon).", "r²SCAN single point (32 atoms, 180 k-points, spin-polarised): 6.1 min on 16 vCPUs (Intel Xeon).", "Together these used 3.3 vCPU-hours."]}}